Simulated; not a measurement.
{"formula": "Ca2NiVO6", "space_group": "P2_1/m", "property": "Bader charges", "method": {"name": "r²SCAN+U (U = 2.4 eV on Ni and 1 eV on V), with Bader's analysis of the density", "program": "our DFT code", "known_error": "In our tests on over 100 crystals, our DFT code's and VASP's mean charges of an element differed by 0.01 e in the median, and by about 0.3 e at most, in perchlorates, where our DFT code's match a calculation with all the electrons."}, "notes": ["Sites are numbered by element in the order of the structure's list, and are given only where an element's atoms differ by 0.05 e or more.", "A Bader charge is not an oxidation state: in a salt it's usually smaller, and in an alloy it also counts how the atoms share the space.", "Our own script averages the atoms' charges, and gives any maximum of the density on a bond between two like atoms of a non-metal or metalloid to those atoms.", "Electrons between the atoms, as in an electride, count as an atom's unless the density has a maximum there.", "The remaining notes are on the crystal's structure and ground state.", "r²SCAN+U can choose the wrong magnetic order, or give one to a crystal that really has none."], "caution": "The crystal's structure or ground state is in some doubt; see the notes after the results.", "structure": {"cell": {"a": 5.292, "b": 7.45, "c": 5.356, "beta": 90.36}, "sites": [["Ca", "2e", 0.0059, 0.25, 0.4525], ["Ca", "2e", 0.4906, 0.25, 0.962], ["Ni", "2a", 0, 0, 0], ["V", "2d", 0.5, 0, 0.5], ["O", "2e", 0.57, 0.25, 0.5143], ["O", "2e", 0.9204, 0.25, 0.0185], ["O", "4f", 0.2222, 0.0366, 0.7025], ["O", "4f", 0.2973, 0.0366, 0.2214]], "relaxed_in": "r²SCAN+U (U = 2.4 eV on Ni and 1 eV on V)", "starting_structure": "a calculated one from the Open Quantum Materials Database"}, "values": {"mean_charges_e": {"Ca": 1.61, "Ni": 1.46, "V": 2.37, "O": -1.17}, "charges_of_unlike_sites_e": {"O1": -1.21, "O2": -1.14, "O3": -1.18, "O4": -1.17}, "mean_basin_volumes_Å3": {"Ca": 11.0, "Ni": 7.5, "V": 6.1, "O": 11.7}}, "ground_state": {"method": "r²SCAN+U", "program": "our DFT code", "energy_above_hull_meV_per_atom": 102, "magnetic_order": "ferromagnetic", "kind_of_order_is_decided_in_this_method": false}, "notes_on_the_results": {"notes": ["The remaining notes are on the crystal's structure and ground state.", "The magnetic order is undecided, since the lowest states are too close to rank with confidence.", "The crystal comes out as a metal with its U, which suits insulators: a U favours moments, and an order of charges or orbitals that would open a gap can be missed."]}, "run_times": {"this_property": ["Our DFT code, r²SCAN+U single point with Bader charges (20 atoms, 448 k-points, spin-polarised): 87 s on 16 vCPUs (AMD EPYC)."]}}